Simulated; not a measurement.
{"formula": "Rb2RhF5", "space_group": "P4/mmm", "property": "Bader charges", "method": {"name": "r²SCAN, with Bader's analysis of the density", "program": "our DFT code", "known_error": "In our tests on over 100 crystals, our DFT code's and VASP's mean charges of an element differed by 0.01 e in the median, and by about 0.3 e at most, in perchlorates, where our DFT code's match a calculation with all the electrons."}, "notes": ["A Bader charge is not an oxidation state: in a salt it's usually smaller, and in an alloy it also counts how the atoms share the space.", "Our own script averages the atoms' charges, and gives any maximum of the density on a bond between two like atoms of a non-metal or metalloid to those atoms."], "caution": "The crystal's structure or ground state is in some doubt; see the notes after the results.", "structure": {"cell": {"a": 6.195, "c": 3.982}, "sites": [["Rb", "2e", 0, 0.5, 0.5], ["Rh", "1a", 0, 0, 0], ["F", "1b", 0, 0, 0.5], ["F", "4j", 0.2254, 0.2254, 0]], "relaxed_in": "r²SCAN", "starting_structure": "a calculated one from the Alexandria database"}, "values": {"mean_charges_e": {"Rb": 0.92, "Rh": 1.66, "F": -0.7}, "mean_basin_volumes_Å3": {"Rb": 25.4, "Rh": 11.5, "F": 15.2}}, "ground_state": {"method": "r²SCAN", "program": "our DFT code", "energy_above_hull_meV_per_atom": 27, "magnetic_order": "none"}, "notes_on_the_results": {"notes": ["The basins leave out 10% of the cell, where the density is under 0.001 electrons per bohr³.", "The remaining notes are on the crystal's structure and ground state.", "The crystal lies 27 meV per atom above another structure of this formula, one built by analogy with a form of Rb₂FeF₅, in space group P2_12_12_1.", "In our tests on compounds of Rh, Ir, Pd, Pt or Au with oxygen or a halogen, so narrow a gap in r²SCAN was typically 45 to 65% narrower than HSE06's, which may itself be too wide."]}, "run_times": {"this_property": ["Our DFT code, r²SCAN single point with Bader charges (8 atoms, 250 k-points): 5 s on 4 vCPUs (AMD EPYC)."]}}